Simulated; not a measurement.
{"formula": "In4Sn2Bi", "space_group": "R-3m", "property": "relaxed structure and formation energy", "method": {"name": "r²SCAN", "program": "dft", "known_error": "On alloys and other crystals with few anions or none in our tests, it missed measured formation enthalpies by 0.05 eV per atom and volumes by 1.5% on average. Its competing phases and elements may have used any of our builds. Put on one zero, their energies agreed within 0.13 meV per atom in nine of ten, but about one magnetic run in fifty ended in another state."}, "notes": ["A learned potential took the relaxation's first steps, and DFT finished it. No distortion of lower symmetry was looked for, except any that an order of spins or orbitals brings, so the crystal may be unstable against one.", "The hull is built from a list of measured and predicted phases of these elements, in the same method. Most of those were relaxed by a learned potential and then loosely by DFT, which in a few left the potential's cell as it was.", "Without spin–orbit coupling, which lowers free atoms of Tl, Pb, Bi and Po, the cohesive energy is too high.", "The states at the Fermi level are averaged over about 0.1 eV.", "A label such as In1 counts that element's sites, in the structure's order.", "The formation energy is relative to tetragonal In, grey Sn and rhombohedral Bi.", "Our list of phases has no other structure of this formula, so none was compared.", "r²SCAN puts grey tin, the reference for Sn, about 0.1 eV per atom too far below white tin, the metal (against the real difference in Mehl et al., arXiv:2010.07168). So a metal's formation energy can be about 0.1 eV too high for each Sn atom, as our fit to measured intermetallics also finds, with a wide scatter. That changes its energy above the hull only where elemental Sn is a competing phase."], "values": {"formation_energy_eV_per_atom": 0.107, "energy_above_hull_meV_per_atom": 140, "cohesive_energy_eV_per_atom": 2.52, "band_gap_eV": 0.0, "states_at_fermi_level_per_eV_per_atom": 0.45, "unenhanced_sommerfeld_coefficient_mJ_per_K2_per_mol_of_atoms": 1.06, "density_g_per_cm3": 7.77, "volume_Å3_per_atom": 27.65, "magnetic_order": "none", "formation_energy_with_spin_orbit_eV_per_atom": 0.107, "band_gap_with_spin_orbit_eV": 0.0, "states_at_fermi_level_with_spin_orbit_per_eV_per_atom": 0.46, "dimensions_of_bonding": 3, "is_polar": false, "nearest_neighbours_Å": {"In–In": 3.3, "In–Sn": 3.34, "Bi–Bi": 3.39}, "neighbours": {"In1": "9 In (3 at 3.30 and 6 at 3.39 Å) and 3 Sn at 3.34 Å [cuboctahedron]", "In2": "3 Sn at 3.38 Å, 6 In at 3.39 Å and 3 Bi at 3.52 Å [cuboctahedron]", "Sn": "6 In (3 at 3.34 and 3 at 3.38 Å) and 6 Sn at 3.39 Å [cuboctahedron]", "Bi": "6 Bi at 3.39 Å and 6 In at 3.52 Å [cuboctahedron]"}, "lowest_mixture_of_other_formulas": [{"formula": "In", "space_group": "Cmce", "share_of_atoms": 0.429, "formation_energy_eV_per_atom": -0.019, "lies_below_the_elements_reference": true, "structure_is_by_analogy": true}, {"formula": "InBi", "space_group": "F-43m", "share_of_atoms": 0.286, "formation_energy_eV_per_atom": -0.087, "structure_is_from": "the Materials Project"}, {"formula": "Sn", "share_of_atoms": 0.286}], "energy_above_that_mixture_meV_per_atom": 140}, "structure": {"cell": {"a": 3.392, "c": 58.271}, "sites": [["In", "6c", 0, 0, 0.1439], ["In", "6c", 0, 0, 0.2832], ["Sn", "6c", 0, 0, 0.4308], ["Bi", "3a", 0, 0, 0]], "relaxed_in": "r²SCAN", "before_relaxation": {"source": "a calculated one from the Alexandria database", "space_group": "R-3m", "cell": {"a": 3.444, "c": 57.436}, "sites": [["In", "6c", 0, 0, 0.1434], ["In", "6c", 0, 0, 0.2836], ["Sn", "6c", 0, 0, 0.4299], ["Bi", "3a", 0, 0, 0]]}}, "notes_on_the_results": {"notes": ["The values with spin–orbit coupling rest on a further run, with no atom moved. All the others leave it out. The coupling's change in the states at the Fermi level is only rough, above all near a band's edge, since its tetrahedra aren't corrected for the bands' curvature.", "The InBi in the mixture lies 63 meV per atom below a measured form, which is in space group P4/nmm (COD 9008957).", "No lower state came from starting with parallel or opposed spins."]}, "run_times": {"relaxation_and_ground_state": ["The learned potential PET-MAD, first guess at the structure, which DFT may not use (7 atoms): 9 s on 4 vCPUs (AMD EPYC).", "r²SCAN single point, 7 runs (7 atoms): from 9 s (256 k-points, light settings) to 14 s (256 k-points, spin-polarised, light settings) on 4 vCPUs (AMD EPYC), summing to 78 s.", "r²SCAN single point, 3 runs (spin-polarised, light settings): from 17 s (14 atoms, 196 k-points) to 32 s (28 atoms, 100 k-points) on 16 vCPUs (AMD EPYC), summing to 68 s.", "r²SCAN relaxation, 2 runs (7 atoms): 12 s (529 k-points, 5 steps) and 13 s (256 k-points, 8 steps) on 16 vCPUs (AMD EPYC).", "r²SCAN single point with band energies (7 atoms, 289 k-points, bands at 148 k-points): 10 s on 16 vCPUs (AMD EPYC).", "r²SCAN single point with density of states (7 atoms, 121 k-points, 968-point k-mesh for the density of states): 18 s on 4 vCPUs (AMD EPYC).", "r²SCAN+SOC single point with density of states (7 atoms, 121 k-points, 968-point k-mesh for the density of states): 16 s on 16 vCPUs (AMD EPYC).", "Together these used 39 vCPU-minutes."]}}